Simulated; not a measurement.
{"subject": "SiGe with Sb on 1.56% of the Ge sites (3.7×10²⁰ cm⁻³)", "series": ["Dopants on 1.56% of the Ge sites of SiGe (3.7×10²⁰ cm⁻³)", "Sb on Ge in SiGe"], "host": {"name": "SiGe", "space_group": "F-43m", "conventional_vectors_ang": {"a": [5.547, 0.0, 0.0], "b": [0.0, 5.547, 0.0], "c": [0.0, 0.0, 5.547]}, "about": "Its lattice was relaxed beforehand in our DFT code, with r²SCAN. It's an ordered model of an alloy whose real crystals are usually disordered.", "conduction_edge_at": "0.83 of the way from Γ to X", "valence_edge_at": "Γ"}, "cell": {"about": "One neutral dopant in a periodic cell with the undoped lattice, so the dopants form an ordered array, all of them substitutional, with no pairs, clusters or compensating defects. It doesn't show whether so much can be dissolved, or how much of it would be active in a real sample. In particular, one neutral dopant can't form a negative DX centre by taking another's electron.", "formula": "Ge63Si64Sb", "nearest_dopants_apart_ang": 15.7, "vectors_ang": [[0.0, 11.094, 11.094], [11.094, 0.0, 11.094], [11.094, 11.094, 0.0]]}, "structure": {"method": "r²SCAN in VASP 6.6.1 (our patched build), on a k-mesh of 3×3×3, through Γ, with our own optimiser. PBEsol first relaxed 6 starts with no symmetry in a cell of 64 atoms: the dopant on its site, with its neighbours moved out or in, with a bond broken in either of two ways, and shaken. r²SCAN then relaxed the lowest few there, each with the symmetry that it nearly had, and the best once more with no symmetry and a bond stretched. The lowest, and up to three others that might be lower at this concentration, were then relaxed in this cell. A form with less symmetry is taken only if it's lower by about 0.03 eV. In r²SCAN, a dopant whose valence differs from the replaced atom's began with a moment, and unless one is given lost it, or was lower without it. A hybrid's own relaxation, which wasn't run, might trap a carrier that this leaves free.", "site": "Ge site, beside 4 Si", "point_group": "-43m", "keeps_the_site's_symmetry": true, "dopant's_move_ang": 0.0, "bonds_ang": ["Si 2.571", "Si 2.571", "Si 2.571", "Si 2.571"], "the_replaced_atom's_bonds_ang": ["Si 2.402", "Si 2.402", "Si 2.402", "Si 2.402"], "atoms_near_the_dopant_ang": ["Sb 0.000 0.000 0.000", "Si 1.484 -1.484 -1.484", "Si -1.484 1.484 -1.484", "Si -1.484 -1.484 1.484", "Si 1.484 1.484 1.484", "Ge 2.803 2.803 -0.015", "Ge -2.803 -2.803 -0.015", "Ge 2.803 -0.015 2.803", "Ge 0.015 -2.803 2.803", "Ge -2.803 -0.015 -2.803", "Ge 0.015 2.803 -2.803", "Ge -0.015 2.803 2.803", "Ge -2.803 0.015 2.803", "Ge -2.803 2.803 0.015", "Ge -0.015 -2.803 -2.803", "Ge 2.803 0.015 -2.803", "Ge 2.803 -2.803 0.015"]}, "lattice_strain": {"method": "r²SCAN in VASP 6.6.1 (our patched build): the doped cell's stress, less the undoped cell's and corrected for the plane waves' cutoff and the forces left on its atoms, over the host's stiffness. This is the strain that would free the cell, to first order, averaged over the dopant's orientations. It includes the free carriers' own effect. The bands below are at the undoped lattice, and the gap's further change is the undoped host's under this strain, in r²SCAN.", "known_error": "Against measured lattices, for 17 dopants in Si, Ge, diamond, GaAs, GaSb and two oxides, the median error in the strain over the dopants' density was 0.25 Å³, or 9%, with every sign right, which passed our check. In those oxides, Nb's in SrTiO₃ was 1% too large, and Sn's in In₂O₃ 37% too small. It has no layered host.", "mean_linear_strain_percent": 0.102, "linear_strain_over_the_dopants'_density_ang3": 2.79, "gap's_further_change_eV": 0.005}, "bands": {"method": "Each method is a self-consistent run in VASP 6.6.1 (our patched build) on the structure above, with a Gaussian smearing of 0.08 eV and no spin–orbit coupling. Our own script unfolds its orbitals by projecting them on the host's Bloch states. A doped cell's band edge is where most of the weight of the host's edge state has gone, so the dopant's own states may lie in the gap beyond it. Where the dopant splits degenerate states, an edge or valley is the mean of those that fold onto one k-point of the cell. Changes are from the same cell with no dopant, and an edge's own shift is against the mean potential at the cores of the host's atoms beyond the dopant's neighbours. A share on an atom is that of the weight within all the atoms' spheres. Carriers count as free where over half of their orbital (or 35%, if that gives a whole number of them) lies on the host's few states nearest the edge, or nearly all on its nearest dozen, and the edge itself holds some. Two filled orbitals that share one such state evenly count as one. The plane waves reach 330 eV, with the PAW files Ge_GW, Sb_GW and Si_GW. The undoped host's Fermi surface for that many carriers comes from fine k-meshes of its primitive cell, in the same method, at 0 K, and gives the rigid bands' values. The unfolded band's shift and slope at 2 pairs of k-points then give the values with the dopant, and those with the same carriers in a uniform background in its place. Those points lie away from the array's Bragg planes, on HSE06's surface for the nearest of 0.5, 1, 2 or 3 carriers in the cell. An ordered array also slows an orbital just by mixing in the host's states that it folds nearby, as a random alloy wouldn't. So the slope is divided by that which the same mixture of up to 14 of the nearest would have in the rigid bands. The Fermi level and the edges keep the array's repulsion between those states, except among nearly level ones, whose mean is taken. The optical mass is ne²/ε₀ωp², with ωp unscreened, so a measured plasma edge lies lower by about √ε∞. It has no enhancement by phonons. None of these functionals has the carriers' dynamical screening, which narrows a real doped crystal's gap, and only the hybrid has part of their exchange. The array folds host states near the conduction edge onto each other, and the dopant's self-consistent potential mixes them. The scattering potential is the root-mean-square matrix element between those that first become nearly level, about 0.04 eV from the edge and 0.57 Å⁻¹ apart, times the cell's volume. Where a second band is nearly level at the same wavevector, the mean includes the element with it too, which may be zero by symmetry. In the Born approximation the rate of scattering between them goes as its square. It isn't a mobility, and says nothing of scattering between other states. It's left out where the dopant mixes them strongly with further levels.", "known_error": "The masses missed our check against measured plasma energies: for 10 pairs of host and dopant, HSE06's median error was 32%, and the meta-GGAs' 19 to 34%. In HSE06, Mo in In₂O₃ got no mass, and counts as a miss. P in Ge was within 1%, Sn in In₂O₃ about 10% too light, C in GaAs 45% too heavy, and Nb in SrTiO₃ 65% too light. Two labs' masses for Al in ZnO themselves differ by a factor of 1.8. The rise of the absorption edge, or of the Fermi level over the valence edge, missed our check: for 10 donors in oxides and GaN, HSE06's was always above the measured one, by a median of 0.24 eV, or 82%, and the meta-GGAs' by 0.23 to 0.29 eV. It had the right order in 39 of the 41 pairs of one lab's samples that differ by over 0.05 eV. The gap's narrowing by carriers missed our check: for Si in β-Ga₂O₃ and Zn in GaAs, HSE06 gave only about 12% of that inferred from measurements, and the meta-GGAs about 5%. In our tests on F in ZnO and Al in Si, a cutoff of 620 eV with finer grids moved the meta-GGAs' change of gap, Fermi level and mass by at most 1%. For Al in 54 atoms of Si, a finer k-mesh moved HSE06's by 3%, 1% and under 1%. The array's shape matters. For 147 dopants in two shapes of cell, scaled to one concentration, r²SCAN's change of gap differed by a median of 0.012 eV (28% of it), and for one in ten by over 0.04 eV, or more than its own size. Between two shapes of cell, for 120 donors and acceptors in r²SCAN, the dopant's effect on the Fermi level differed by a median of 0.006 eV (2% of its depth), and for one in ten by over 0.04 eV (9%). Its effect on the mass differed by under 4% of the mass for nine in ten.", "HSE06, a screened hybrid": {"k_mesh": "2×2×2, through Γ", "spin": "It was run without spin.", "outcome": "Each dopant gives 1 free electron to the host's conduction band, or 3.7×10²⁰ cm⁻³.", "undoped_gap_eV": 1.092, "gap_change_eV": -0.021, "conduction_edge": {"shift_eV": -0.043, "weight_kept_percent": 99, "on_the_dopant_percent": 2.7}, "valence_edge": {"shift_eV": -0.021, "weight_kept_percent": 100, "on_the_dopant_percent": 1.1}, "next_valleys": [{"band": "conduction", "at": "L", "from_the_edge_when_undoped_eV": 0.427, "change_eV": 0.011}], "free_electrons": {"with_the_dopant": {"fermi_level_above_the_conduction_edge_eV": 0.152, "fermi_level_above_the_valence_edge_eV": 1.223, "optical_mass_in_electron_masses": 0.321, "unscreened_plasma_energy_eV": 1.25}, "undoped_in_a_uniform_background": {"gap_change_eV": -0.015, "fermi_level_above_the_conduction_edge_eV": 0.156, "optical_mass_in_electron_masses": 0.321, "unscreened_plasma_energy_eV": 1.25}, "undoped_with_rigid_bands": {"fermi_level_above_the_conduction_edge_eV": 0.155, "optical_mass_in_electron_masses": 0.323, "unscreened_plasma_energy_eV": 1.25, "states_at_the_fermi_level_per_eV_cm3": 3.6e+21}}, "band_at_the_fermi_surface": {"slope_over_the_undoped_band's": 1.0, "at_each_pair_of_k_points": [1.0, 1.0], "with_only_the_seven_nearest_put_down_to_the_array": 1.0, "with_the_array's_own_slowing": 0.97, "weight_kept_percent": 96, "on_the_dopant_percent": 3.3, "mostly_in_its_shell": "s", "on_the_replaced_atom_when_undoped_percent": 0.8}, "scattering_potential_for_electrons_eV_ang3": 7.0}, "r²SCAN, a meta-GGA": {"k_mesh": "5×5×5, through Γ", "spin": "It was run without spin.", "outcome": "Each dopant gives 1 free electron to the host's conduction band, or 3.7×10²⁰ cm⁻³.", "undoped_gap_eV": 0.774, "gap_change_eV": -0.011, "conduction_edge": {"shift_eV": -0.033, "weight_kept_percent": 99, "on_the_dopant_percent": 2.6}, "valence_edge": {"shift_eV": -0.022, "weight_kept_percent": 100, "on_the_dopant_percent": 1.1}, "next_valleys": [{"band": "conduction", "at": "L", "from_the_edge_when_undoped_eV": 0.421, "change_eV": 0.003}], "free_electrons": {"with_the_dopant": {"fermi_level_above_the_conduction_edge_eV": 0.146, "fermi_level_above_the_valence_edge_eV": 0.909, "optical_mass_in_electron_masses": 0.331, "unscreened_plasma_energy_eV": 1.24}, "undoped_in_a_uniform_background": {"gap_change_eV": -0.004, "fermi_level_above_the_conduction_edge_eV": 0.15, "optical_mass_in_electron_masses": 0.33, "unscreened_plasma_energy_eV": 1.24}, "undoped_with_rigid_bands": {"fermi_level_above_the_conduction_edge_eV": 0.15, "optical_mass_in_electron_masses": 0.33, "unscreened_plasma_energy_eV": 1.24, "states_at_the_fermi_level_per_eV_cm3": 3.7e+21}, "rigid_bands'_change_with_spin_orbit_coupling": {"fermi_level's_depth_eV": 0.0, "optical_mass_percent": 0}}, "band_at_the_fermi_surface": {"slope_over_the_undoped_band's": 1.0, "at_each_pair_of_k_points": [1.0, 1.0], "with_only_the_seven_nearest_put_down_to_the_array": 0.99, "with_the_array's_own_slowing": 0.97, "weight_kept_percent": 97, "on_the_dopant_percent": 3.2, "mostly_in_its_shell": "s", "on_the_replaced_atom_when_undoped_percent": 0.8}, "scattering_potential_for_electrons_eV_ang3": 7.0}, "TASK, a meta-GGA made for band gaps": {"k_mesh": "5×5×5, through Γ", "spin": "It was run without spin.", "outcome": "Each dopant gives 1 free electron to the host's conduction band, or 3.7×10²⁰ cm⁻³.", "undoped_gap_eV": 1.105, "gap_change_eV": -0.021, "conduction_edge": {"shift_eV": -0.045, "weight_kept_percent": 99, "on_the_dopant_percent": 2.7}, "valence_edge": {"shift_eV": -0.023, "weight_kept_percent": 100, "on_the_dopant_percent": 1.1}, "next_valleys": [{"band": "conduction", "at": "L", "from_the_edge_when_undoped_eV": 0.541, "change_eV": 0.007}], "free_electrons": {"with_the_dopant": {"fermi_level_above_the_conduction_edge_eV": 0.143, "fermi_level_above_the_valence_edge_eV": 1.227, "optical_mass_in_electron_masses": 0.32, "unscreened_plasma_energy_eV": 1.26}, "undoped_in_a_uniform_background": {"gap_change_eV": -0.013, "fermi_level_above_the_conduction_edge_eV": 0.148, "optical_mass_in_electron_masses": 0.32, "unscreened_plasma_energy_eV": 1.26}, "undoped_with_rigid_bands": {"fermi_level_above_the_conduction_edge_eV": 0.148, "optical_mass_in_electron_masses": 0.32, "unscreened_plasma_energy_eV": 1.26, "states_at_the_fermi_level_per_eV_cm3": 3.6e+21}}, "band_at_the_fermi_surface": {"slope_over_the_undoped_band's": 1.0, "at_each_pair_of_k_points": [1.0, 1.0], "with_only_the_seven_nearest_put_down_to_the_array": 1.0, "with_the_array's_own_slowing": 0.96, "weight_kept_percent": 95, "on_the_dopant_percent": 3.4, "mostly_in_its_shell": "s", "on_the_replaced_atom_when_undoped_percent": 0.8}, "scattering_potential_for_electrons_eV_ang3": 2.0}, "LAK, a meta-GGA made for gaps and bonding": {"k_mesh": "5×5×5, through Γ", "spin": "It was run without spin.", "outcome": "Each dopant gives 1 free electron to the host's conduction band, or 3.7×10²⁰ cm⁻³.", "undoped_gap_eV": 1.111, "gap_change_eV": -0.012, "conduction_edge": {"shift_eV": -0.035, "weight_kept_percent": 99, "on_the_dopant_percent": 2.9}, "valence_edge": {"shift_eV": -0.023, "weight_kept_percent": 100, "on_the_dopant_percent": 1.0}, "next_valleys": [{"band": "conduction", "at": "L", "from_the_edge_when_undoped_eV": 0.451, "change_eV": 0.001}], "free_electrons": {"with_the_dopant": {"fermi_level_above_the_conduction_edge_eV": 0.141, "fermi_level_above_the_valence_edge_eV": 1.24, "optical_mass_in_electron_masses": 0.336, "unscreened_plasma_energy_eV": 1.23}, "undoped_in_a_uniform_background": {"gap_change_eV": -0.001, "fermi_level_above_the_conduction_edge_eV": 0.145, "optical_mass_in_electron_masses": 0.335, "unscreened_plasma_energy_eV": 1.23}, "undoped_with_rigid_bands": {"fermi_level_above_the_conduction_edge_eV": 0.145, "optical_mass_in_electron_masses": 0.335, "unscreened_plasma_energy_eV": 1.23, "states_at_the_fermi_level_per_eV_cm3": 3.9e+21}}, "band_at_the_fermi_surface": {"slope_over_the_undoped_band's": 1.0, "at_each_pair_of_k_points": [1.0, 1.0], "with_only_the_seven_nearest_put_down_to_the_array": 0.99, "with_the_array's_own_slowing": 0.96, "weight_kept_percent": 96, "on_the_dopant_percent": 3.6, "mostly_in_its_shell": "s", "on_the_replaced_atom_when_undoped_percent": 0.8}, "scattering_potential_for_electrons_eV_ang3": 6.0}, "agreement": "The methods agree on the number of free carriers. At the undoped lattice the gap narrows in HSE06, r²SCAN, TASK and LAK. Against the rigid bands', the optical mass changes by no more than 8% in HSE06, r²SCAN, TASK and LAK."}, "run_times": ["PBEsol relaxation of a doped cell in VASP, 6 runs (64 atoms): 214 to 375 s each on 8 vCPUs (AMD EPYC).", "r²SCAN relaxation of a doped cell in VASP (64 atoms): 378 s on 16 vCPUs (AMD EPYC).", "r²SCAN relaxation of a doped cell in VASP, 2 runs (64 to 128 atoms): 1,054 to 1,488 s each on 32 vCPUs (AMD EPYC).", "r²SCAN bands of the doped cell in VASP (128 atoms): 1,376 s on 32 vCPUs (AMD EPYC).", "r²SCAN stress of the doped cell in VASP (128 atoms): 2,538 s on 32 vCPUs (AMD EPYC).", "r²SCAN stress of the undoped cell in VASP (128 atoms): 1,662 s on 32 vCPUs (AMD EPYC).", "r²SCAN bands of the undoped cell in VASP (128 atoms): 1,209 s on 32 vCPUs (AMD EPYC).", "r²SCAN bands of the undoped cell with carriers in a uniform background in VASP (128 atoms): 1,164 s on 32 vCPUs (AMD EPYC).", "TASK bands of the doped cell in VASP (128 atoms): 1,259 s on 32 vCPUs (AMD EPYC).", "TASK bands of the undoped cell in VASP (128 atoms): 1,168 s on 32 vCPUs (AMD EPYC).", "TASK bands of the undoped cell with carriers in a uniform background in VASP (128 atoms): 940 s on 32 vCPUs (AMD EPYC).", "LAK bands of the doped cell in VASP (128 atoms): 1,255 s on 32 vCPUs (AMD EPYC).", "LAK bands of the undoped cell in VASP (128 atoms): 1,206 s on 32 vCPUs (AMD EPYC).", "LAK bands of the undoped cell with carriers in a uniform background in VASP (128 atoms): 1,810 s on 32 vCPUs (AMD EPYC).", "HSE06 bands of the doped cell in VASP (128 atoms): 14,900 s on 32 vCPUs (AMD EPYC).", "HSE06 bands of the undoped cell in VASP (128 atoms): 9,021 s on 32 vCPUs (Intel Xeon).", "HSE06 bands of the undoped cell with carriers in a uniform background in VASP (128 atoms): 10,440 s on 32 vCPUs (AMD EPYC)."]}